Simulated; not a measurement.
{"formula": "Sc2Ti4Ga3N3", "space_group": "C2/c", "property": "Bader charges", "method": {"name": "r²SCAN, with Bader's analysis of the density", "program": "our DFT code", "known_error": "In our tests on over 100 crystals, our DFT code's and VASP's mean charges of an element differed by 0.01 e in the median, and by about 0.3 e at most, in perchlorates, where our DFT code's match a calculation with all the electrons."}, "notes": ["A Bader charge is not an oxidation state: in a salt it's usually smaller, and in an alloy it also counts how the atoms share the space.", "Our own script averages the atoms' charges, and gives any maximum of the density on a bond between two like atoms of a non-metal or metalloid to those atoms.", "Electrons between the atoms, as in an electride, count as an atom's unless the density has a maximum there."], "values": {"mean_charges_e": {"Sc": 1.6, "Ti": 1.46, "Ga": -1.09, "N": -1.93}, "mean_basin_volumes_Å3": {"Sc": 10.8, "Ti": 9.8, "Ga": 22.3, "N": 12.2}}, "structure": {"cell": {"a": 9.267, "b": 5.346, "c": 13.617, "beta": 103.2}, "sites": [["Sc", "8f", 0.0464, 0.081, 0.8982], ["Ti", "8f", 0.1098, 0.4112, 0.0797], ["Ti", "8f", 0.2261, 0.4191, 0.4203], ["Ga", "4e", 0, 0.478, 0.25], ["Ga", "8f", 0.2196, 0.1356, 0.2508], ["N", "4c", 0.25, 0.25, 0], ["N", "8f", 0.0838, 0.2513, 0.4999]], "relaxed_in": "r²SCAN", "starting_structure": "a calculated one from the Open Quantum Materials Database"}, "ground_state": {"method": "r²SCAN", "program": "our DFT code", "energy_above_hull_meV_per_atom": 0, "magnetic_order": "none"}, "run_times": {"this_property": ["Our DFT code, r²SCAN single point with Bader charges (24 atoms, 288 k-points): 50 s on 16 vCPUs (Intel Xeon)."]}}